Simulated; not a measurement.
{"film": "amorphous In–Ga–Zn oxide (In:Ga:Zn = 2:2:1)", "defect": "one added H", "method": "Plane-wave PAW DFT in VASP 6.6.1, with the potentials In_d, Ga_d_GW, Zn, O and H, at 450 eV, in a periodic amorphous cell of about 72 metal atoms, made self-consistent at the one k-point (¼, ¼, ¼). Each run begins with a rough one in PBEsol, which in a charged cell gives a BRMIX warning, as it starts from neutral atoms. Every run is a single point at a structure that r²SCAN relaxed in our DFT code, in a cell that a learned potential had quenched. A defect's structure is a minimum from a search about one site. It needn't be the lowest there, nor its charge the stable one. The cell has one defect for about 100 O, and a uniform background cancels any charge. Its O are matched to the perfect film's by the least movement, which also names any vacant site, and a distance from the defect is from the nearest of that site and its H. r²SCAN and LAK are meta-GGAs, and HSE06 is a screened hybrid. A shift is a core electron's binding energy, as XPS sees it, less its element's mean in the perfect cell. An initial-state shift has no hole, and is that of the depth of r²SCAN's 1s level, for the metals too. A shift with the hole comes from the cost in total energy of taking an electron from one atom's O 1s, In 3d, Ga 2p or Zn 2p shell and out of the cell, while the valence electrons relax, without spin, and the atoms and the other core electrons are held. That cost less the 1s level's depth is set against its mean over eight O, or two atoms of that metal, drawn at random from the perfect cell, and the difference is added to the initial-state shift. A defect's cell is aligned with the perfect one on the levels of the half of the atoms that lie furthest from the defect. The atoms described are any hydroxyl's O, the nearest metal to any H on metal and, where electrons are trapped, the nearby metal or pair of metals whose spheres gain most s electrons in r²SCAN. Beside an H, those must also match the metals that hold the electrons in our DFT code. If that leaves no O or no metal, the most changed one is added, which is that within 4 Å whose 1s level the defect moves most, up or down. In, Ga and Zn count as bonded to O within 2.65, 2.35 and 2.5 Å, and to H within 2.45, 2.2 and 2.25, and H to O within 1.3.", "film's_making": "The film is modelled by 8 cubic, periodic and stoichiometric cells of 168 atoms, with no surface and no hydrogen of their own. A learned potential cooled each from a melt, at 10 K/ps from 1,900 to 700 K, at no pressure. r²SCAN relaxed the cells to zero pressure, though a cube keeps a shear stress of about 1 GPa, and aged them: it put a vacancy (neutral, and +2) or a proton at each O, or a hydride beside each metal atom, relaxed, undid that and relaxed again, and kept any form that was over 0.04 eV lower with no O–O or metal–metal bond. A wider search can still find lower ones. A sputtered or ALD film isn't made so, and its structure may differ.", "known_errors": "An initial-state shift can have the wrong sign beside a defect: in our first 450 or so defects, r²SCAN's hole added 0.4 to 1.0 eV at a hydroxyl, and took 0.3 to 1.0 eV from a metal with trapped electrons, 0.2 ± 0.1 from a hydride's metal and 0.1 ± 0.2 from an O beside a vacancy. Beside a charged defect that was alone, with no free carriers, the shifts would be roughly 0.2 eV higher for each positive charge and lower for each negative one, which can be 100% of them, and that isn't added. The few drawn atoms leave the zero of the shifts with a hole unsure by about 0.04 eV, or 8% of a shift of 0.5 eV. In five defects' cells, a cutoff of 600 eV or four k-points moved r²SCAN's shifts by at most 0.01 eV, or 2% of their mean size. Between gases, such shifts were within about 5% of those of PySCF with all electrons, though each metal had only two or three gases. No larger cell was tried, and no second code has repeated a film.", "lab_check": "Against hydroxyls' measured O 1s shifts in eight crystalline hydroxides and oxyhydroxides, r²SCAN's were 14% (0.16 eV) off on average, mostly too small, which passes our bar of 25%. LAK's and HSE06's were 12% off. In amorphous InGaZnO₄, ZnGa₂O₄ and ZnAl₂O₄, seven separations of O 1s from a metal's line, less the same in that metal's own oxide, were 92% (0.23 eV) off in r²SCAN, which misses that bar, though the sources themselves scatter by 0.1 to 0.3 eV. The shifts of metal–metal bonds in GaSe and InSe had the right sign and were 33% too small, but are too few for a test. No shift at a vacancy or a hydride was checked.", "series": "XPS shifts: added H atoms in amorphous In–Ga–Zn oxide (In:Ga:Zn = 2:2:1)", "cell": {"name": "cell 2, site 139", "atoms_with_no_defect": "In28 Ga28 Zn14 O98", "side_Å": 12.9, "film's_density_g/cm³": 5.88}, "charge": "−1", "hydrogen_is": "H on metal", "atoms_within_4_Å_of_the_defect_or_described_below,_by_their_numbers_in_this_cell,_xyz_in_Å": "H 168: 0.00 0.00 0.00; In 15: 0.98 -1.69 0.32; Ga 38: -0.29 0.77 1.95; In 7: -1.97 -0.72 -0.54; O 112: -0.39 -0.87 -2.16; O 111: 1.23 -0.42 2.03; O 139: -2.00 0.17 1.47; O 130: 1.75 1.43 -1.13; Ga 29: 0.71 0.56 -2.43; O 166: -0.48 2.37 1.02; O 131: -1.04 -2.39 0.26; Ga 31: 1.15 2.74 0.09; O 157: 2.56 -1.30 -1.01; O 89: -2.95 0.95 -1.30; O 154: 1.95 2.28 1.84; Ga 37: 3.38 0.50 -0.93; O 158: -0.11 2.01 -3.20; Ga 39: 2.91 0.75 2.43; O 75: -0.20 0.99 3.84; O 97: 3.89 0.28 0.86", "about_this_form": ["This form came from a search for H on metal, which usually isn't the lowest at this charge: in r²SCAN a hydroxyl beside a metal–metal bond is often lower."], "atoms": [{"line": "O 1s of atom 112", "is": "the most changed O within 4 Å", "neighbours_(and_how_many_O_each_metal_has)": "Ga at 1.82 Å (4 O), In at 2.11 Å (5 O), In at 2.27 Å (6 O)", "from_the_defect_Å": 2.36, "in_the_perfect_film": "Ga at 1.83 Å (4 O), In at 2.24 Å (6 O), In at 2.24 Å (6 O)", "moved_from_there_Å": 0.29, "initial-state_shift_in_r²SCAN_eV": -0.31, "of_which_the_change_from_the_perfect_film_eV": -0.44, "shift_with_the_hole_eV": {"r²SCAN": -0.4, "LAK": -0.42, "HSE06": -0.41}}, {"line": "In 3d of atom 15", "is": "the nearest metal to an H on metal", "neighbours": "O at 2.10, 2.14, 2.15 and 2.18 Å; H at 1.98 Å; nearest metal Ga at 3.21 Å", "from_the_defect_Å": 1.98, "in_the_perfect_film": "O at 2.06, 2.09, 2.12 and 2.16 Å; nearest metal In at 3.20 Å", "moved_from_there_Å": 0.16, "initial-state_shift_in_r²SCAN_eV": 0.0, "of_which_the_change_from_the_perfect_film_eV": -0.29, "shift_with_the_hole_eV": {"r²SCAN": -0.17, "LAK": -0.21, "HSE06": -0.18}}], "other_atoms_within_4_Å": {"columns": "the atom (and its neighbours), its distance from the defect in Å, its initial-state shift in r²SCAN, and the change in that from the perfect film, in eV", "rows": ["Ga 38 (4 O and 1 H, was 4 O) 2.11 -0.09 -0.02", "In 7 (6 O and 1 H, was 6 O) 2.17 -0.25 0.00", "O 111 (In2Ga2) 2.41 -0.09 -0.22", "O 139 (In2Ga) 2.49 -0.70 -0.16", "O 130 (Ga3) 2.53 0.45 -0.15", "Ga 29 (4 O) 2.59 0.10 -0.03", "O 166 (Ga3) 2.62 0.25 -0.18", "O 131 (In3) 2.62 -0.78 -0.24", "Ga 31 (5 O) 2.97 0.19 -0.07", "O 157 (In2Ga) 3.04 -0.25 -0.11", "O 89 (In2Ga) 3.36 -0.08 0.03", "O 154 (Ga3) 3.52 -0.34 -0.07", "Ga 37 (5 O) 3.54 -0.25 -0.08", "O 158 (InGa2) 3.78 -0.47 -0.10", "Ga 39 (5 O) 3.87 -0.28 -0.17", "O 75 (InGaZn) 3.97 -0.48 -0.24", "O 97 (InGa2) 4.00 -0.49 -0.14"]}, "initial-state_shifts_in_r²SCAN_of_the_cell's_98_O": {"mean_change_from_the_perfect_film_of_the_12_within_4_Å_eV": -0.17, "greatest_eV": {"here": 0.75, "at_the_same_sites_in_the_perfect_film": 0.96}, "number_over_+0.8_eV": {"here": 0, "at_the_same_sites_in_the_perfect_film": 1}}, "rough_addition_to_the_shifts_beside_the_defect_if_it_were_alone,_with_no_background_or_free_carriers,_as_a_point_charge_in_the_film's_calculated_static_permittivity_eV": -0.21, "mean_seconds_for_one_hole_on_16_vCPUs,_with_the_last_two_starting_from_r²SCAN's_orbitals": {"the start in PBEsol": 180, "r²SCAN": 316, "LAK": 376, "HSE06": 2006}, "run_times": ["r²SCAN ground state, with core levels and field gradients, in VASP, 2 runs (168 to 169 atoms): 610 to 778 s each on 16 vCPUs (AMD EPYC, Intel Xeon).", "single points with a core hole in r²SCAN, then LAK, then HSE06, in VASP, 2 runs (169 atoms): 2,358 to 3,401 s each on 16 vCPUs (Intel Xeon).", "LAK ground state, with core levels and field gradients, in VASP (169 atoms): 1,188 s on 16 vCPUs (AMD EPYC).", "HSE06 ground state, with core levels and field gradients, in VASP (169 atoms): 2,124 s on 16 vCPUs (AMD EPYC)."]}